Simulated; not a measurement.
{"formula": "Cs3CuCd2Cl9", "space_group": "P-3m1", "property": "relaxed structure and formation energy", "method": {"name": "r²SCAN+rVV10", "program": "dft"}, "notes": ["A learned potential took the relaxation's first steps, and DFT finished it. No distortion of lower symmetry was looked for, except any that an order of spins or orbitals brings, so the crystal may be unstable against one.", "The hull is built from a list of measured and predicted phases of these elements, in the same method. Most of those were relaxed by a learned potential and then loosely by DFT, which in a few left the potential's cell as it was.", "In our tests the cohesive energies of 22 transition metals missed by 0.4 eV per atom on average, and a compound carries its elements' errors in proportion.", "The states at the Fermi level are averaged over about 0.1 eV.", "A label such as Cs1 counts that element's sites, in the structure's order.", "The formation energy is relative to bcc Cs, fcc Cu, hcp Cd and Cl₂ molecules.", "Our list of phases has no other structure of this formula, so none was compared.", "Without a U, r²SCAN+rVV10 can turn an insulating oxide or halide with moments into a metal.", "r²SCAN+rVV10 can give a metal moments that are too large, or that the real one lacks, and can choose the wrong order."], "caution": "Some of these results are doubtful; see the notes after them.", "structure": {"cell": {"a": 7.22, "c": 8.864}, "sites": [["Cs", "1a", 0, 0, 0], ["Cs", "2d", "1/3", "2/3", 0.3334], ["Cu", "1b", 0, 0, 0.5], ["Cd", "2d", "1/3", "2/3", 0.8228], ["Cl", "3e", 0.5, 0, 0], ["Cl", "6i", 0.1601, 0.8399, 0.6579]], "relaxed_in": "r²SCAN+rVV10", "before_relaxation": {"source": "a calculated one from the Alexandria database", "space_group": "P-3m1", "cell": {"a": 7.369, "c": 9.047}, "sites": [["Cs", "1a", 0, 0, 0], ["Cs", "2d", "1/3", "2/3", 0.3336], ["Cu", "1b", 0, 0, 0.5], ["Cd", "2d", "1/3", "2/3", 0.8229], ["Cl", "3e", 0.5, 0, 0], ["Cl", "6i", 0.1601, 0.8399, 0.6575]]}}, "values": {"formation_energy_eV_per_atom": -1.711, "energy_above_hull_meV_per_atom": 25, "cohesive_energy_eV_per_atom": 3.11, "band_gap_eV": 0.0, "states_at_fermi_level_per_eV_per_atom": 0.16, "unenhanced_sommerfeld_coefficient_mJ_per_K2_per_mol_of_atoms": 0.37, "density_g_per_cm3": 4.18, "volume_Å3_per_atom": 26.67, "magnetic_order": "ferromagnetic", "kind_of_order_is_decided_in_this_method": false, "net_moment_μB_per_formula_unit": 1.0, "dimensions_of_bonding": 3, "is_polar": false, "nearest_neighbours_Å": {"Cu–Cl": 2.44, "Cd–Cl": 2.61, "Cs–Cl": 3.6}, "neighbours": {"Cs1": "12 Cl (6 at 3.61 and 6 at 3.63 Å) [CsCl₁₂ cuboctahedron]", "Cs2": "12 Cl (3 at 3.60, 6 at 3.61 and 3 at 3.62 Å) [CsCl₁₂ cuboctahedron]", "Cu": "6 Cl at 2.44 Å [CuCl₆ octahedron]", "Cd": "6 Cl at 2.61 Å [CdCl₆ octahedron]", "Cl1": "2 Cd at 2.61 Å (180° apart) and 4 Cs (2 at 3.61 and 2 at 3.62 Å)", "Cl2": "1 Cu at 2.44 Å, 1 Cd at 2.61 Å (Cu–Cl–Cd 179°) and 4 Cs (1 at 3.60, 2 at 3.61 and 1 at 3.63 Å)"}, "lowest_mixture_of_other_formulas": [{"formula": "CsCdCl3", "space_group": "P6_3/mmc", "share_of_atoms": 0.667, "formation_energy_eV_per_atom": -1.864, "structure_is_from": "the Materials Project"}, {"formula": "CsCuCl3", "space_group": "P6_122", "share_of_atoms": 0.333, "formation_energy_eV_per_atom": -1.479, "structure_is_from": "the Materials Project"}], "energy_above_that_mixture_meV_per_atom": 25}, "notes_on_the_results": {"notes": ["Through its 6 Cl, Cu shares corners with 6 Cd. Through its 6 Cl, Cd shares corners with 3 Cu and 3 Cd (Cd–Cl–Cd 180°). That count leaves out Cs.", "The magnetic order is undecided, since the lowest states are too close to rank with confidence.", "The Cu ions lie on a symmetry axis and, by a rough count from the net moment, may have their d level partly filled. Uniform strains that split it led to no clearly lower state, but no run started from a Jahn–Teller distortion that alternates from ion to ion. So r²SCAN+rVV10 could have missed a gap that needs such a distortion, or an order of the orbitals or charges.", "Its Fermi level lies about 0.3 eV below a gap of about 1.6 eV, with 1 hole between them for every 15 atoms."], "on_the_method": {"known_error": "On compounds with a large volume per atom in our tests, it missed measured formation enthalpies by 0.06 eV per atom and volumes by 1.7% on average. Its competing phases and elements may have used any of our builds. Put on one zero, their energies agreed within 0.13 meV per atom in nine of ten, but about one magnetic run in fifty ended in another state."}}, "run_times": {"relaxation_and_ground_state": ["The learned potential PET-MAD, first guess at the structure, which DFT may not use (15 atoms): 16 s on 4 vCPUs (AMD EPYC).", "r²SCAN+rVV10 single point, 3 runs (15 atoms): from 17 s (4×4×4 k-mesh, light settings) to 28 s (36 k-points, spin-polarised) on 4 vCPUs (Intel Xeon), summing to 63 s.", "r²SCAN+rVV10 single point, 9 runs (spin-polarised): from 8 s (15 atoms, 4×4×4 k-mesh, light settings) to 80 s (60 atoms, 16 k-points, light settings) on 16 vCPUs (Intel Xeon), summing to 4.0 min.", "r²SCAN+rVV10 relaxation (15 atoms, 5×5×5 k-mesh, spin-polarised, 4 steps): 26 s on 16 vCPUs (Intel Xeon).", "r²SCAN+rVV10 single point with band energies, 2 runs (15 atoms, 288 k-points, spin-polarised): 18 s (bands at 6 k-points) and 52 s (bands at 74 k-points) on 16 vCPUs (Intel Xeon).", "Together these used 96 vCPU-minutes."]}}